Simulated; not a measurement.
{"formula": "CsFeBr4", "space_group": "Pnma", "property": "electronic permittivity and Born charges", "method": {"name": "HSE06 perturbation theory, with the ions held, on the structure from r²SCAN+U+rVV10 (U = 2.5 eV on Fe), in its magnetic order", "program": "dft", "known_error": "In our tests of HSE06 on 15 magnetic insulators, beside four in which it gave no value or didn't finish, the electronic permittivity was typically 6% from the measured one, and no crystal's mean error was much over 10%, except in two compounds of Eu, whose values were 20 and 51% too high."}, "notes": ["The indices and the reflectance, at normal incidence, hold well below the gap and above the vibrations, and the polarisability is by Clausius and Mossotti's relation. A single permittivity is a mean over directions, and the single index and the reflectance follow from the mean electronic permittivity. The principal indices are listed lowest first, and the birefringence is their spread.", "Tensors have x along a and y in the plane of a and b, and a Born tensor is that of the atom at its site's listed position, with a row for each direction of the field. An element's sites are numbered in the structure's order.", "The structure's stability wasn't tested in HSE06.", "The remaining notes are on the crystal's structure and ground state.", "A real form can lie above another if it is made at high pressure or temperature. DFT can also misrank two forms, as r²SCAN puts rutile above anatase, and hcp Co above bcc.", "In our tests on five chlorides and bromides, the gap in r²SCAN with a U was up to 1.5 eV too narrow.", "r²SCAN+U+rVV10 can choose the wrong magnetic order, or give one to a crystal that really has none."], "values": {"electronic_permittivity": 3.16, "refractive_index": 1.78, "principal_refractive_indices": [1.774, 1.779, 1.779], "birefringence": 0.005, "reflectance_below_the_gap": 0.078, "electronic_polarisability_Å3_per_formula_unit": 22.0, "electronic_permittivity_tensor": [[3.15, 0, 0], [0, 3.17, 0], [0, 0, 3.16]], "born_charges_e": [{"site": "Cs", "mean": 1.39, "tensor": [[1.48, 0, -0.13], [0, 1.36, 0], [-0.12, 0, 1.35]]}, {"site": "Fe", "mean": 2.32, "tensor": [[2.3, 0, 0.17], [0, 2.35, 0], [-0.08, 0, 2.3]]}, {"site": "Br1", "mean": -0.9, "tensor": [[-1.22, 0, 0.51], [0, -0.52, 0], [0.69, 0, -0.96]]}, {"site": "Br2", "mean": -0.91, "tensor": [[-1.48, 0, 0.72], [0, -0.43, 0], [0.66, 0, -0.83]]}, {"site": "Br3", "mean": -0.95, "tensor": [[-0.54, 0.01, -0.06], [0, -1.38, 0.65], [0.01, 0.59, -0.93]]}]}, "structure": {"cell": {"a": 12.092, "b": 7.429, "c": 9.785}, "sites": [["Cs", "4c", 0.1803, 0.25, 0.1784], ["Fe", "4c", 0.0726, 0.25, 0.6918], ["Br", "4c", 0.2345, 0.25, 0.5592], ["Br", "4c", 0.4089, 0.25, 0.9361], ["Br", "8d", 0.0815, -0.002, 0.8369]], "relaxed_in": "r²SCAN+U+rVV10 (U = 2.5 eV on Fe)", "starting_structure": "a measured one from the Crystallography Open Database"}, "ground_state": {"method": "r²SCAN+U+rVV10", "program": "dft", "energy_above_hull_meV_per_atom": 11, "magnetic_order": "antiferromagnetic"}, "notes_on_the_results": {"notes": ["The remaining notes are on the crystal's structure and ground state.", "Another structure of this formula, one built by analogy with a form of CsFeI₄, in space group P2_1/c, lies 10 meV per atom below the crystal."]}, "run_times": {"this_property": ["HSE06 single point (24 atoms, 8 k-points, spin-polarised): 69 s on 16 vCPUs (AMD EPYC).", "HSE06 DFPT permittivity and Born charges with their ground state (24 atoms, 8 k-points, further k-points of its own for the field's response, spin-polarised): 18 min on 32 vCPUs (Intel Xeon).", "Together these used 9.7 vCPU-hours."]}}